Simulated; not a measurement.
{"formula": "Zr3Ga", "space_group": "Pm-3m", "property": "electric field gradients and quadrupole couplings", "method": {"name": "r²SCAN", "program": "our DFT code", "known_error": "In our tests on 74 crystals, 83 quadrupole couplings of various elements lay typically 10% from the measured ones, and within 25% four times in five, though small ones can be far off."}, "notes": ["The gradients are for atoms at rest. Vzz is the tensor's principal value of largest size. A coupling is the size of eQVzz/h, for the isotope's tabulated quadrupole moment Q (Stone, IAEA, INDC(NDS)-0833, 2021)."], "caution": "The crystal's structure or ground state is in some doubt; see the notes after the results.", "values": {"sites": {"Zr": {"Vzz_1e21_V_per_m2": -0.66, "asymmetry": 0.0, "Vzz_axis": "along ⟨100⟩", "isotope": "91Zr", "quadrupole_coupling_size_MHz": 2.79, "highest_NQR_line_MHz": 0.837}, "Ga": {"Vzz_1e21_V_per_m2": 0.0}}}, "structure": {"cell": {"a": 4.343}, "sites": [["Zr", "3c", 0, 0.5, 0.5], ["Ga", "1a", 0, 0, 0]], "relaxed_in": "r²SCAN", "starting_structure": "a calculated one from the Materials Project"}, "ground_state": {"method": "r²SCAN", "program": "our DFT code", "energy_above_hull_meV_per_atom": 47, "magnetic_order": "none"}, "notes_on_the_results": {"notes": ["Among the atoms of Zr, Vzz lies along 3 different directions.", "The remaining notes are on the crystal's structure and ground state.", "Only estimates put some other structures of this formula higher, so one may still be lower. They rest partly on a stored DFT result in VASP's r²SCAN+D4, shifted by a fit to the scale of our DFT code's r²SCAN, and partly on a structure that a learned potential relaxed, and DFT didn't."]}, "run_times": {"this_property": ["Our DFT code, r²SCAN single point with electric field gradients, 2 runs (4 atoms): 11 s (5,324 k-points) and 20 s (11,664 k-points) on 4 vCPUs (Intel Xeon)."]}}